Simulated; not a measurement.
{"formula": "Hf6FeIn2", "space_group": "P-62m", "property": "electron–phonon coupling and superconductivity", "method": {"name": "An attempt at harmonic phonons and their coupling to the electrons by linear response in r²SCAN, without spin–orbit coupling, and then at the isotropic Eliashberg equations, with an assumed μ* of 0.13, the conventional value (arXiv:cond-mat/9604124), which we take at the phonons' root mean square energy", "program": "dft", "known_error": "In our tests on 39 superconductors it gave 0.3 to 5.5 times the measured transition temperature, and typically 1.3 times, on 20 its λ was typically 1.5 times the value inferred from experiment, and a few metals that hardly superconduct, or don't, got transitions of up to 12 K."}, "notes": ["Spin fluctuations are left out, and if they are strong here they would lower the transition, or remove it.", "The remaining notes are on the crystal's structure and ground state.", "r²SCAN puts the magnetic metals Cr, Fe and Co too low in energy beside many of their compounds, so one that has been made can seem unstable, most of all where that element is among its competing phases.", "r²SCAN can give a metal moments that are too large, or that the real one lacks, and can choose the wrong order."], "caution": "Some of these results are doubtful; see the notes after them.", "values": {"electron_phonon_coupling_lambda": null, "superconducting_temperature_K": null}, "structure": {"cell": {"a": 8.038, "c": 3.354}, "sites": [["Hf", "3f", 0.3794, 0, 0], ["Hf", "3g", 0.7569, 0, 0.5], ["Fe", "1a", 0, 0, 0], ["In", "2d", "1/3", "2/3", 0.5]], "relaxed_in": "r²SCAN", "starting_structure": "a calculated one from the Alexandria database"}, "ground_state": {"method": "r²SCAN", "program": "dft", "energy_above_hull_meV_per_atom": 16, "magnetic_order": "antiferromagnetic"}, "notes_on_the_results": {"notes": ["No value is given. The ground state has moments, which a run in PBEsol didn't keep, and this calculation is of the crystal without them.", "The run's numbers follow all the same. They may be far off.", "The DFT code relaxed the crystal again in r²SCAN, where its volume is 0.4% smaller. Linear response gave its harmonic phonons and their coupling to the electrons, on a mesh that stands for a supercell 13 Å wide. The electrons' smearing of 0.4 eV, with which the phonons were calculated, can hide a weak charge-density wave. For the sums over the Fermi surface, the phonons and their coupling were interpolated onto a much denser mesh.", "Coupling: λ = 0.95, with 1.11 states per eV per atom at r²SCAN's Fermi level. The density of states is averaged over much less than 0.1 eV, and a mean over that range differs from it. The phonons that couple have a logarithmic mean of 9.6 meV and a root mean square of 12.9 meV, so λ⟨ω²⟩ = 158 meV². That product goes inversely as the mass of the atoms that move, so it weighs light atoms most, and compares the strength of scattering only between crystals of like masses. The highest phonon is 30.3 meV.", "Phonons under 8.5 meV give half of λ. By wavevector, the 34% of the zone that couples most strongly gives half. The three lowest of the 27 branches give 33%. By the atoms that move, Hf gives 0.68, Fe gives 0.13 and In gives 0.14.", "Transition: the isotropic Eliashberg equations give 5.8 K with an assumed repulsion of μ* = 0.13 at the phonons' root mean square energy, 7.0 K with 0.10 and 4.6 K with 0.16. McMillan's formula gives 6.1 K, and Allen and Dynes's 6.4 K.", "The anisotropic equations, which let the gap vary over the Fermi surface as it can in a clean crystal, and follow the density of states away from the Fermi level, give 6.5 K. At a quarter of that temperature, the middle 90% of the states at the Fermi level have gaps of 0.67 to 1.29 meV, a spread of 61% of their mean.", "The coupling makes the electrons 1 + λ = 1.95 times as heavy, and with that their heat capacity over the temperature is γ = 45.84 mJ/(mol K²) per formula unit. The bands alone give a plasma energy of E = 3.2 eV and a Fermi speed of v = 0.27 × 10⁶ m/s, in the mean over directions. Without defects, the London penetration depth is then ħc√(1 + λ)/E = 86 nm. Mitrović's fit gives a superconducting gap of Δ = 0.944 meV for the isotropic transition, and so a coherence length of ħv/(πΔ(1 + λ)) = 31 nm.", "With an eighth of the points on the mesh for the Fermi surface, λ comes out within 1%, and the transition within 0.1 K. The full mesh's density of states is within 3% of the converged one. The phonons' own mesh wasn't refined."]}, "run_times": {"this_property": ["r²SCAN single point, 2 runs (9 atoms): 18 s (63 k-points) and 44 s (540 k-points) on 4 vCPUs (Intel Xeon).", "r²SCAN relaxation (9 atoms, 275 k-points, 5 steps): 58 s on 4 vCPUs (Intel Xeon).", "r²SCAN DFPT electron–phonon coupling with its ground state, Boltzmann resistivity and Eliashberg equations (9 atoms, 128 k-points, 16-point q-mesh, 3,456-point fine k- and q-mesh): 14 min on 60 vCPUs (Intel Xeon).", "Together these used 14 vCPU-hours."]}}